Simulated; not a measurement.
{"compound": "Cr(C12H18)(CO)3", "formula": "C15H18CrO3", "g_per_mol": 298.3, "ligands_with_charges_guessed_from_their_bond_lengths": {"C12H18": "Cc1c(C)c(C)c(C)c(C)c1C, bound by 6 C", "CO": "[C-]#[O+], bound by 1 C"}, "crystal": "The start is a measured structure (at 93 K, Le Maguères et al., 2001, doi:10.1021/om000658l; COD 4077189). As it's used here, it's in Pbca and is made of molecules, with 8 C15H18CrO3 in a primitive cell.", "method": "Plane-wave PAW DFT in VASP 6.6.1, at 520 eV, without spin–orbit coupling. rev-vdW-DF2 relaxed the crystal, with its cell and in its starting symmetry unless a mode at Γ proved clearly unstable, and the free molecule. r²SCAN-D4, r²SCAN+rVV10 and, in all but the dearest crystals, PBE0-D4 are single points on those structures. The compound is taken to stay this crystal and to evaporate whole: melting, other crystal forms, the loss of a ligand and decomposition weren't calculated, so a value doesn't show that it can be sublimed. Each molecule is in a cube that keeps it over 9 Å from its images, with a dipole correction. The crystal's k-mesh is 2×2×1 for its energies, in a primitive cell of 13.2×13.6×15.1 Å, and repeats over at least 10.5 Å for its relaxation. PBE0's exact exchange is cut off at 7 Å in both phases. No larger or smaller molecule was tried in the vapour. Every method shares rev-vdW-DF2's harmonic vibrations. The crystal has no thermal expansion or disorder, which overstates the entropy of sublimation and the pressure. The gas is ideal, with one conformer and any mirror image. Above its melting point the real pressure is the liquid's, which is lower. The vibrations come from finite differences, of 0.015 Å in the gas and 0.015 Å in the crystal, in a cell of 296 atoms at one k-point, with Phonopy and no dipole–dipole correction. Imaginary modes count as real, and none as under 8 cm⁻¹. By our own approximation, each group that can turn has a weak further spring, so that its entropy tends to a free rotor's and doesn't grow without limit.", "known_errors": ["In a check against measurements, rev-vdW-DF2 met our marks for enthalpies and temperatures, but missed our mark for changes between like compounds. They're mostly halides, carbonyls, cyclopentadienyls and β-diketonates, with no amide or alkoxide. Some vibrations, single points and gases' shapes were redone after its first scores.", "On 69 measured crystals the enthalpy's mean error was 13% in rev-vdW-DF2, 13% in r²SCAN-D4, 19% in r²SCAN+rVV10 and 11% in PBE0-D4, with biases of +8%, +3%, +17% and +3%. Part of that is the measurements', as two of one compound differ by 13% on average, in the 39 that have several. In rev-vdW-DF2 the change between 92 like pairs was off by 14 kJ/mol (81% of its mean size), with the right sign in 40 of the 53 changes of 10 kJ/mol or more.", "On 29, the kelvins at which a measured pressure is reached were off by 8%, 12%, 8% and 12%, in that order of methods, and the pressures by a mean 1.0, 1.6, 1.0 and 1.7 powers of ten. For the 16 metal-organics, hypothetical packings included, log10 of the calculated pressure over the measured one averaged +1.2, +1.9, +0.1 and +2.4, and 9 M(acac)3's entropies of sublimation were 12 to 20% too high, which r²SCAN+rVV10's high enthalpies offset.", "Hypothetical packings were off by 24% in 25 enthalpies and 15% in 6 temperatures, in rev-vdW-DF2. The worst temperature, ZrBr4's, was off by -44%.", "A second DFT program, our DFT code, repeated 44 early crystals' static energies on the same structures. It differed by a mean 1.5% in r²SCAN+rVV10, but was always lower in rev-vdW-DF2: by 4 to 7% for compounds with carbon, and by up to 18% for halides.", "In small crystals, 680 eV (six tested) or finer grids (five) moved the static energies by 0.6% at most. Another 3 Å on the least vacuum and the mesh's least repeat (eleven) moved them by up to 0.3%, or 2% in SbI3. A larger cell for the vibrations moved six crystals' entropies by up to 1.6%, and their lowest optical modes by up to 7%, but in 39 whose first cell had forces of over 0.04 eV/Å it moved the entropy by up to 6%, and in 17 of those a low mode by 10 to 58%. ", "For a random 30 early molecules of over 35 atoms, a longer search of the gas's shapes, from another seed, gained at most 0.6 kJ/mol (0.3% of the static energy). "], "spin": {"net_unpaired_electrons": "0", "about": "No other spin of the crystal's own molecule was calculated."}, "sublimation": [{"change": "Cr(C12H18)(CO)3, crystal → Cr(C12H18)(CO)3, gas", "static_energy_kJ_per_mol": {"rev-vdW-DF2": 125.3, "r²SCAN-D4": 116.7, "r²SCAN+rVV10": 132.3, "PBE0-D4": 109.1, "range": "23.2 kJ/mol, 19% of their mean size"}, "enthalpy_at_298_K_kJ_per_mol": {"rev-vdW-DF2": 120.5, "r²SCAN-D4": 111.9, "r²SCAN+rVV10": 127.5, "PBE0-D4": 104.3, "range": "23.2 kJ/mol, 20% of their mean size"}, "entropy_at_298_K_and_1_bar_J_per_mol_K": 218, "zero_point_change_kJ_per_mol": -3.4}], "vapour_pressure_over_the_crystal": {"°C": [25, 125, 175, 225], "log10_Pa": {"r²SCAN-D4": [-3.2, 1.7, 3.3, 4.5], "r²SCAN+rVV10": [-6.0, -0.4, 1.4, 2.9], "PBE0-D4": [-1.9, 2.6, 4.1, 5.3]}, "K_at_which_it_is_133_Pa_(1_Torr)": {"rev-vdW-DF2": 444, "r²SCAN-D4": 411, "r²SCAN+rVV10": 470, "PBE0-D4": 383, "range": "87 K, 20% of their mean size"}}, "parts_of_the_first_static_energy_kJ_per_mol": {"parting_the_rigid_molecules_in_rev-vdW-DF2": 128.4, "their_relaxing_in_the_gas_in_rev-vdW-DF2": -3.1, "the_D4_term_of_r²SCAN-D4": 66.3, "the_D4_term_of_PBE0-D4": 107.2}, "in_rev-vdW-DF2": {"mean_bonds_Å": {"measured": {"Cr–C": 2.106}, "relaxed_crystal": {"Cr–C": 2.099}, "gas": {"Cr–C": 2.09}}, "crystal": {"density_g_per_cm3": 1.472, "short_contacts_between_molecules_Å": {"O···H": 2.37, "C···H": 2.68, "H···H": 2.33}, "lowest_optical_modes_at_Γ_cm-1": "24 24 24 26 33 33 33 33 34 38 38 38", "space_group": "Pbca", "hall_symbol": "-P 2ac 2ab", "cell_Å_and_degrees": [13.165, 15.091, 13.551, 90.0, 90.0, 90.0], "fractional_sites": "Cr 0.2497 0.5764 0.3129; O 0.3607 0.6783 0.1572; O 0.3688 0.6724 0.4675; O 0.4070 0.4337 0.3058; C 0.3174 0.6381 0.2189; C 0.3224 0.6343 0.4061; C 0.3464 0.4913 0.3083; C 0.0872 0.7227 0.4257; C 0.0870 0.7201 0.2038; C 0.1283 0.5594 0.5331; C 0.1040 0.5544 0.0999; C 0.1492 0.3899 0.4236; C 0.1522 0.3885 0.2120; C 0.1058 0.6387 0.3682; C 0.1036 0.6370 0.2632; C 0.1242 0.5578 0.4217; C 0.1159 0.5547 0.2108; C 0.1373 0.4768 0.3699; C 0.1355 0.4755 0.2638; H 0.0227 0.7134 0.4764; H 0.1540 0.7412 0.4702; H 0.0682 0.7790 0.3784; H 0.0057 0.7274 0.1852; H 0.1293 0.7174 0.1340; H 0.1110 0.7800 0.2431; H 0.1840 0.5119 0.5621; H 0.1487 0.6252 0.5613; H 0.0539 0.5418 0.5653; H 0.0356 0.5919 0.0788; H 0.1687 0.5859 0.0621; H 0.0955 0.4870 0.0707; H 0.0966 0.3405 0.3926; H 0.2262 0.3620 0.4157; H 0.1327 0.3953 0.5025; H 0.1812 0.3969 0.1369; H 0.0802 0.3515 0.2064; H 0.2063 0.3465 0.2522"}, "gas": {"Cr(C12H18)(CO)3": {"search": "The learned potential OrbMol-v2 relaxed 32 shaken starts, with any groups turned, and no other isomer tried. DFT relaxed the shape that it has in the crystal's start, and the potential's lowest. They ended within 0.3 kJ/mol. One ring was then turned halfway to its next atom and it was relaxed again, which gained under 0.3 kJ/mol, if anything.", "ligand_atoms_at_bonding_distance": "Cr has 9 C", "dipole_D": 7.08, "symmetry_within_0.3_Å": {"symmetry_number": 3, "is_chiral": true}, "lowest_modes_cm-1": "30 78 78 85 85 88 96 96 97 140 140 144", "structure_Å": "Cr -0.325 -0.321 0.279; O -2.651 -1.803 -0.892; O 0.579 -2.767 1.756; O -1.977 0.564 2.616; C -1.743 -1.240 -0.404; C 0.194 -1.811 1.192; C -1.346 0.187 1.701; C 2.560 -1.510 -1.181; C 0.248 -0.971 -2.980; C 2.884 0.042 1.252; C -1.427 1.355 -2.521; C 1.164 2.427 1.726; C -1.091 2.949 -0.026; C 1.579 -0.400 -0.884; C 0.503 -0.113 -1.766; C 1.771 0.398 0.298; C -0.357 1.013 -1.510; C 0.923 1.509 0.551; C -0.166 1.799 -0.343; H 3.590 -1.137 -1.075; H 2.447 -2.362 -0.493; H 2.454 -1.887 -2.203; H 0.833 -0.616 -3.846; H -0.810 -0.957 -3.266; H 0.516 -2.019 -2.797; H 2.617 0.278 2.289; H 3.114 -1.029 1.216; H 3.809 0.592 1.004; H -0.997 1.362 -3.534; H -2.252 0.626 -2.520; H -1.855 2.347 -2.342; H 1.147 3.476 1.393; H 0.394 2.319 2.506; H 2.139 2.249 2.191; H -2.114 2.750 -0.368; H -0.745 3.880 -0.509; H -1.145 3.134 1.053"}}}, "run_times": ["r²SCAN single point on a molecule, to choose its spin, in VASP (37 atoms): 105 s on 16 vCPUs (AMD EPYC).", "rev-vdW-DF2 relaxation of a crystal and its cell in VASP (296 atoms): 6,122 s on 32 vCPUs (AMD EPYC).", "rev-vdW-DF2 force constants of a crystal by finite differences in VASP, 14 runs (296 atoms): 2,634 to 4,461 s each on 32 vCPUs (AMD EPYC, Intel Xeon).", "phonons and free energies from the force constants, in Phonopy (296 atoms): 10 s on 4 vCPUs (AMD EPYC).", "single points on a crystal, up to r²SCAN+rVV10, in VASP (296 atoms): 1,944 s on 32 vCPUs (AMD EPYC).", "single points on a crystal, up to PBE0, in VASP (296 atoms): 25,187 s on 32 vCPUs (Intel Xeon).", "rev-vdW-DF2 single point on a molecule in its crystal's shape, in VASP (37 atoms): 123 s on 16 vCPUs (AMD EPYC).", "a search of a molecule's shapes, with the learned potential OrbMol-v2 (37 atoms): 162 s on 8 vCPUs (AMD EPYC).", "rev-vdW-DF2 relaxation of a molecule in VASP, 3 runs (37 atoms): 809 to 1,987 s each on 16 vCPUs (AMD EPYC).", "rev-vdW-DF2 force constants of a molecule by finite differences in VASP, 2 runs (37 atoms): 1,540 to 2,888 s each on 16 vCPUs (AMD EPYC).", "single points on a molecule, up to r²SCAN+rVV10, in VASP (37 atoms): 608 s on 16 vCPUs (AMD EPYC).", "single points on a molecule, up to PBE0, in VASP (37 atoms): 260 s on 16 vCPUs (AMD EPYC)."]}